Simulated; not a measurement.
{"formula": "CuMg2F6", "space_group": "P4_2/mnm", "property": "a calculation that gave no result", "of": {"calculation": "magnetocrystalline anisotropy", "settings": {"functional": "r2SCAN", "self-consistent": false}}, "method": {"name": "magnetocrystalline anisotropy, for the crystal as relaxed in r²SCAN+U (U = 3 eV on Cu)", "program": "dft"}, "notes": ["The remaining notes are on the crystal's structure and ground state.", "In our tests on five chlorides and bromides, the gap in r²SCAN with a U was up to 1.5 eV too narrow. We have tested no fluoride, whose gap may be several eV too narrow.", "r²SCAN+U can choose the wrong magnetic order, or give one to a crystal that really has none."], "structure": {"cell": {"a": 4.586, "c": 9.368}, "sites": [["Cu", "2a", 0, 0, 0], ["Mg", "4e", 0, 0, 0.3319], ["F", "4f", 0.2987, 0.2987, 0], ["F", "8j", 0.2996, 0.2996, 0.3284]], "relaxed_in": "r²SCAN+U (U = 3 eV on Cu)", "starting_structure": "a calculated one from the Alexandria database"}, "ground_state": {"method": "r²SCAN+U", "program": "dft", "energy_above_hull_meV_per_atom": 16, "magnetic_order": "antiferromagnetic"}, "notes_on_the_results": {"notes": ["The anisotropy is not settled, since the spins' response to spin–orbit coupling could not be solved in second variation. Self-consistent runs, which don't need that response, weren't made."]}, "run_times": {"this_calculation": ["r²SCAN single point with force-theorem magnetic anisotropy, stopped by an error (36 atoms, 45 k-points, spin-polarised): 83 s on 16 vCPUs (AMD EPYC).", "r²SCAN single point (36 atoms, 45 k-points, spin-polarised): 23 s on 16 vCPUs (AMD EPYC).", "pymatgen, Ewald sums of magnetic dipoles: 1 s on 4 vCPUs (AMD EPYC).", "Together these used 28 vCPU-minutes."]}}